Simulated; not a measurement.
{"step": "CH3N(C)CH2CH(CH3)O* → CH3N(C)CH2CH(CH2)O* + H*", "face": "Ni(111)", "about": "Part of a network of reactions for the thermal atomic layer deposition of Ni on itself. The slab was cut from the crystal at rev-vdW-DF2's lattice (a = 3.497 Å), and is 6.1 Å thick, with its lowest 50% of atoms held. It's a magnet in rev-vdW-DF2, with up to 0.7 μB on an atom, and the learned potentials that proposed its structures take no spin. In rev-vdW-DF2's tests of this slab with Cl, CO and an adatom, a finer k-mesh than the energies' moved an energy of adsorption by up to 0.01 eV (0.8%), a wider cell (where the site was the same) by 0.007 eV (0.4%), and more held layers by 0.01 eV (0.6%), where the percentages are of those energies' mean size. r²SCAN+rVV10 makes the clean slab a stronger magnet than rev-vdW-DF2 does (0.81 μB an atom against 0.65), and can stand apart on it: counted from CH₄ and H₂, it puts a C atom 0.48 eV higher, against at most 0.13 on the pure metals without spin.", "method": "Plane-wave PAW DFT in our DFT code. rev-vdW-DF2 made the structures and vibrations, from starts that learned potentials proposed, and r²SCAN+rVV10, optB88-vdW and RPBE are single points on those structures. optB88-vdW is close kin to rev-vdW-DF2, so their agreement shows little, and RPBE has no dispersion, so it binds large fragments too weakly. A star marks what is adsorbed. Each fragment is alone in its cell on a clean face, where a film that grows is crowded and rough. Energies are electronic, with no zero-point energy unless they say so. The slab is Ni64, with its lowest 32 atoms held, in a cell of 0.85 nm² by 22.5 Å, with a dipole correction. Its k-mesh is 2×2 shifted for structures and 3×3 shifted for energies, which are extrapolated from a Gaussian smearing of 0.2 eV. Each energy had a search for lower electronic states. rev-vdW-DF2's also tested for a magnet, and the other methods have spin only where it found one. Wavenumbers are with the slab held still, so by the reduced mass the stretch of a bond to one of its atoms is too low, by up to about half where that atom is much the lighter. Reactants and products are each at their lowest found, and apart, from runs that aren't among those timed here. Atoms count as bonded within 1.22 times the sum of their covalent radii plus 0.1 Å, and hollows of different stacking aren't told apart.", "search": "The learned potential PET-MAD began 18 scans and 40 guesses with the bonds half made, and refined the lowest, which it also tried at 24 other places. Another learned potential climbed from 32 copies of the lowest tops. DFT tried 4 of the lowest paths, and a lower one may exist. Moves between sites and conformers are taken to be faster than the step. One calculator jumped between all these structures, which is the likely cause of any warning on its trajectory's energy.", "known_errors": ["Against 15 barriers of small molecules on Ru, Rh, Ir and NiAl, derived from measurements (three are those of functionals that match molecular beams, one of them RPBE), the mean absolute error was 0.41 eV (46% of the mean size) in rev-vdW-DF2, 0.50 (55%) in r²SCAN+rVV10, 0.35 (39%) in optB88-vdW and 0.16 (18%) in RPBE. On average rev-vdW-DF2 put the 7 from the gas 0.56 eV (77%) too low, the 5 splittings on the surface 0.29 eV (31%) too low and the 3 recombinations 0.28 eV (22%) too high. In rev-vdW-DF2, 29 differences between them of over 0.2 eV (0.87 on average) were 58% off, and 86% had the right sign. So rev-vdW-DF2 missed our pass mark (0.2 eV and 25%, with differences under 50% off and 85% right in sign). RPBE met it. Trends between faces are barely tested. No measured case had a halogen, a precursor or a large ligand, or was on Mo or a silicide.", "A random 162 steps were searched again on PET-MAD alone, about three times as hard and from another seed. In rev-vdW-DF2 its top was over 0.1 eV lower (about 14% of a typical barrier) in 24, and that much higher in 11. Only 10 of the lower ones were converged saddles that lead to the products, and those were at most 0.5 eV lower.", "As a test of the program alone, VASP made r²SCAN+rVV10 single points on the same structures for 1099 steps of smaller fragments without spin. Its barriers differed from our DFT code's by a mean 0.004 eV (0.6% of their mean size), and by at most 0.03."], "outcome": "The top is a saddle that was converged on DFT's forces, with a negative curvature along its mode. DFT relaxations from its two sides gave the structures before and after it. Those could stop at 0.05 eV/Å, so either may be a shelf and no true minimum.", "top_above_the_reactants_eV": {"rev-vdW-DF2": 1.22, "r²SCAN+rVV10": 1.24, "optB88-vdW": 1.32, "RPBE": 1.49, "range": "0.27 eV, 20% of their mean size (0.10 eV without RPBE)"}, "reaction_energy_eV": {"rev-vdW-DF2": 0.58, "r²SCAN+rVV10": 0.63, "optB88-vdW": 0.65, "RPBE": 0.82, "range": "0.24 eV, 36% of their mean size (0.07 eV without RPBE)", "signs": "agree"}, "rates": {"about": "By transition-state theory, at kT/h over the highest in free energy of the top and the two sides, with no tunnelling, diffusion or count of equivalent paths. Where two fragments meet, a constant is per site, and is to be multiplied by both coverages. The adsorbate's atoms vibrate harmonically on a rigid slab, with imaginary modes and those under 50 cm⁻¹ raised to that, which understates the entropy of what is loosely bound.", "°C": [200, 300, 400], "forward": {"rev-vdW-DF2_zero_point_change_to_the_top_eV": -0.18, "rev-vdW-DF2_prefactor_over_the_top_at_300_°C_per_s": "3.0e+12", "log10_rate_constant_per_s": {"rev-vdW-DF2": [1.3, 3.3, 4.7], "r²SCAN+rVV10": [1.1, 3.1, 4.6], "optB88-vdW": [0.3, 2.4, 4.0], "RPBE": [-1.4, 1.0, 2.8], "range": [2.7, 2.3, 1.9], "range_without_RPBE": [1.0, 0.9, 0.7]}}, "backward": {"rev-vdW-DF2_zero_point_change_to_the_top_eV": -0.03, "rev-vdW-DF2_prefactor_over_the_top_at_300_°C_per_s": "7.1e+12", "log10_rate_constant_per_s": {"rev-vdW-DF2": [6.3, 7.5, 8.3], "r²SCAN+rVV10": [6.5, 7.6, 8.5], "optB88-vdW": [5.9, 7.2, 8.1], "RPBE": [6.0, 7.3, 8.1], "range": [0.6, 0.4, 0.4], "range_without_RPBE": [0.6, 0.4, 0.4]}}}, "in_rev-vdW-DF2": {"apart": {"CH3N(C)CH2CH(CH3)O*": "C to 3 Ni; O to 3 Ni", "CH3N(C)CH2CH(CH2)O*": "C to 3 Ni; C to 1 Ni; O to 2 Ni", "H*": "H to 3 Ni"}, "along_the_path": {"before": {"eV_against_the_top_on_the_structures_mesh": -1.19, "parting_C12–H15_Å": 1.1, "bonded": "C to 3 Ni; O to 3 Ni"}, "top": {"eV_against_the_top_on_the_structures_mesh": 0.0, "parting_C12–H15_Å": 1.6, "bonded": "C to 3 Ni; C to 1 Ni; H to 2 Ni; O to 3 Ni"}, "after": {"eV_against_the_top_on_the_structures_mesh": -0.19, "parting_C12–H15_Å": 2.18, "bonded": "C to 3 Ni; C to 1 Ni; H to 3 Ni; O to 2 Ni"}}, "at_the_top": {"bonds_to_the_slab_Å": {"C1–Ni(s)": [1.84, 1.86, 1.88], "C12–Ni(s)": [2.12], "H15–Ni(s)": [1.58, 1.75], "O16–Ni(s)": [1.94, 1.94, 2.19]}, "own_bonds_Å": {"C1–N2": 1.34, "N2–C3": 1.46, "N2–C7": 1.47, "C7–C10": 1.53, "C10–C12": 1.53, "C10–O16": 1.45}, "bader_charge_e": -0.89, "bader_charges_e": {"C1": 0.12, "N2": -1.1, "C3": 0.33, "C7": 0.33, "C10": 0.47, "C12": -0.17, "O16": -1.01}, "work_function_eV": {"clean": 5.33, "with_it": 3.68}, "d_band_centre_of_the_bonded_atoms_when_clean_eV": -1.46, "moment_of_the_cell_μB": {"clean": 41.45, "with_it": 39.42}, "largest_move_of_a_slab_atom_Å": 0.19, "wavenumbers_cm-1": "758i 60 103 127 153 175 248 258 288 330 352 433 436 444 535 581 647 685 764 803 847 907 955 1029 1043 1070 1087 1093 1148 1221 1265 1267 1301 1371 1387 1405 1421 1426 1470 1481 2886 2908 2913 2958 2971 2977 3015 3024", "structure_Å": "C1 0.00 0.00 1.24; N2 -0.05 0.00 2.58; C3 1.14 0.28 3.37; H4 0.86 0.89 4.25; H5 1.86 0.83 2.75; H6 1.61 -0.66 3.72; C7 -1.18 -0.63 3.28; H8 -1.21 -0.22 4.30; H9 -1.02 -1.72 3.34; C10 -2.53 -0.36 2.60; H11 -3.32 -0.72 3.29; C12 -2.74 1.12 2.26; H13 -3.56 1.57 2.84; H14 -1.84 1.73 2.40; H15 -3.80 0.97 1.07; O16 -2.62 -1.20 1.42; Ni(s) 1.19 -0.73 0.03; Ni(s) -0.07 1.45 0.05; Ni(s) -1.29 -0.72 0.10; Ni(s) -2.60 1.48 0.18; Ni(s) -5.09 1.44 -0.01; Ni(s) -3.89 -0.72 0.02; Ni(s) -2.58 -2.91 0.05"}}, "run_times": ["a search for a fragment's poses with the learned potential PET-MAD (80 atoms): 576 s on 16 vCPUs (Intel Xeon).", "a search for a step's saddles with the learned potential PET-MAD (80 atoms): 684 s on 16 vCPUs (Intel Xeon).", "rev-vdW-DF2 search for a saddle and its ends in our DFT code, with the learned potential PET-MAD choosing the steps, 2 runs (80 atoms): 475 to 1,771 s each on 16 vCPUs (AMD EPYC).", "rev-vdW-DF2 relaxation of a slab in our DFT code (64 atoms): 78 s on 16 vCPUs (AMD EPYC).", "rev-vdW-DF2 single point on a slab in our DFT code, with a search for lower electronic states, 3 runs (64 to 80 atoms): 145 to 222 s each on 16 vCPUs (AMD EPYC, Intel Xeon).", "r²SCAN+rVV10 single point on a slab in our DFT code, with a search for lower electronic states, 2 runs (64 to 80 atoms): 550 to 783 s each on 16 vCPUs (AMD EPYC, Intel Xeon).", "optB88-vdW single point on a slab in our DFT code, with a search for lower electronic states, 2 runs (64 to 80 atoms): 158 to 201 s each on 16 vCPUs (AMD EPYC).", "RPBE single point on a slab in our DFT code, with a search for lower electronic states, 2 runs (64 to 80 atoms): 212 to 316 s each on 16 vCPUs (Intel Xeon).", "searches for saddles and their ends with a learned potential, and not DFT (80 atoms): 18 s on one shared H100.", "rev-vdW-DF2 force constants of an adsorbate by finite differences in our DFT code, 3 runs (80 atoms): 870 to 1,224 s each on 16 vCPUs (AMD EPYC, Intel Xeon)."]}